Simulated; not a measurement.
{"formula": "Ge4TeSe3", "space_group": "R3m", "property": "pair of antisites", "of": {"defect": "Ge and Te on each other's sites", "charge": 0}, "method": {"name": "r²SCAN+rVV10 supercell, relaxed in a fixed cell", "program": "dft", "known_error": "It wasn't checked against measurement; in seven tests a larger cell changed it by up to 0.34 eV, and may change it by more where the two atoms aren't neighbours or leave their sites."}, "notes": ["Two nearby atoms of unlike elements, from among Ge and Te, were exchanged in a supercell of 64 atoms that repeats every 11.6 Å, and all atoms were relaxed in the fixed cell.", "Only the neutral defect was calculated, though in a crystal with a gap a charged one may cost less.", "An element's sites are numbered in the order in which the structure lists them.", "The values leave out spin–orbit coupling.", "The remaining notes are on the crystal's structure and ground state.", "The ground state's two gaps alone don't show whether spin–orbit coupling has inverted the bands.", "With spin–orbit coupling a gap in r²SCAN+rVV10 is usually too narrow, unless the bands are inverted, so it needn't be nearer the real one than the gap without."], "caution": "The crystal's structure or ground state is in some doubt; see the notes after the results.", "structure": {"cell": {"a": 7.955, "c": 10.702}, "sites": [["Ge", "3a", 0, 0, 0], ["Ge", "9b", 0.1599, 0.8401, 0.3338], ["Te", "3a", 0, 0, 0.5296], ["Se", "9b", 0.1672, 0.8328, 0.8763]], "relaxed_in": "r²SCAN+rVV10", "starting_structure": "an ordered model of a disordered alloy, made by putting other elements into a structure from the Materials Project or the Crystallography Open Database and relaxing it with the learned potential PET-OMat"}, "values": {"energy_to_exchange_two_nearby_atoms_eV": 1.19}, "ground_state": {"method": "r²SCAN+rVV10", "program": "dft", "energy_above_hull_meV_per_atom": 65, "magnetic_order": "none"}, "notes_on_the_results": {"notes": ["The cheapest pair is Ge2–Te (2.81 Å), whose exchange takes 1.19 eV.", "The mean distance to the atoms that were nearest to each site goes from 2.68 to 2.91 Å with Te on Ge2's site (1 Ge and 2 Se, which end at 2.56 to 3.08 Å) and from 2.92 to 2.80 Å with Ge on Te's site (1 Te and 5 Ge, which end at 2.56 to 2.96 Å). The distances that shorten by 0.4 Å or more, to under 3.6 Å, are 2 Ge–Se from 3.24 to 2.78 Å.", "The crystal's gap in r²SCAN+rVV10 is 0.22 eV, and the swap leaves no level deep in it, and no free electrons or holes.", "The final run's finer k-points raised the swap's energy by 0.27 eV, which is included. A learned potential (PET-OMat) gave DFT its first guesses, and found no other low minimum by pushing the atoms around this pair, leaving aside any in which it goes back. Also relaxed: Ge2–Te (3.04 Å), 0.43 eV higher; Ge1–Te (4.82 Å), 0.88 eV higher; Ge1–Te (5.03 Å), 0.88 eV higher; Ge1–Te (5.05 Å), 0.94 eV higher.", "The remaining notes are on the crystal's structure and ground state.", "In r²SCAN+rVV10, a gap as narrow as this crystal's is often half the real one, or less."]}, "run_times": {"this_property": ["The learned potential PET-OMat, relaxations of a supercell with an antisite pair (64 atoms, 5 defect positions): 25 s on 16 vCPUs (Intel Xeon).", "r²SCAN+rVV10 relaxation in a fixed cell, 6 runs (64 atoms, 2×2×2 k-mesh): from 39 s (6 steps) to 59 s (5 steps) on 16 vCPUs (AMD EPYC), summing to 5.3 min.", "r²SCAN+rVV10 single point, 12 runs (64 atoms): from 39 s (2×2×2 k-mesh, spin-polarised) to 2.5 min (32 k-points) on 16 vCPUs (AMD EPYC), summing to 15 min.", "r²SCAN+rVV10 single point, 2 runs (8 atoms): 8 s (4×4×4 k-mesh) and 14 s (256 k-points) on 4 vCPUs (AMD EPYC).", "Together these used 5.7 vCPU-hours.", "Its runs, timed or not, include those on the perfect crystal."]}}